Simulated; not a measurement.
{"formula": "Ta15Ru", "space_group": "Pm-3m", "property": "relaxed structure and formation energy", "method": {"name": "r²SCAN", "program": "dft", "known_error": "On alloys and other crystals with few anions or none in our tests, it missed measured formation enthalpies by 0.05 eV per atom and volumes by 1.5% on average. Its competing phases and elements may have used any of our builds. Put on one zero, their energies agreed within 0.13 meV per atom in nine of ten, but about one magnetic run in fifty ended in another state."}, "notes": ["A learned potential took the relaxation's first steps, and DFT finished it. No distortion of lower symmetry was looked for, except any that an order of spins or orbitals brings, so the crystal may be unstable against one.", "The values with spin–orbit coupling rest on a further run, with no atom moved. All the others leave it out.", "The hull is built from a list of measured and predicted phases of these elements, in the same method. Most of those were relaxed by a learned potential and then loosely by DFT, which in a few left the potential's cell as it was.", "In our tests the cohesive energies of 22 transition metals missed by 0.4 eV per atom on average, and a compound carries its elements' errors in proportion.", "The states at the Fermi level are averaged over about 0.1 eV.", "A label such as Ta1 counts that element's sites, in the structure's order.", "The formation energy is relative to bcc Ta and hcp Ru.", "Our list of phases has no other structure of this formula, so none was compared."], "values": {"formation_energy_eV_per_atom": -0.074, "energy_above_hull_meV_per_atom": 18, "cohesive_energy_eV_per_atom": 7.93, "band_gap_eV": 0.0, "states_at_fermi_level_per_eV_per_atom": 1.11, "unenhanced_sommerfeld_coefficient_mJ_per_K2_per_mol_of_atoms": 2.63, "density_g_per_cm3": 16.52, "volume_Å3_per_atom": 17.69, "magnetic_order": "none", "formation_energy_with_spin_orbit_eV_per_atom": -0.077, "band_gap_with_spin_orbit_eV": 0.0, "states_at_fermi_level_with_spin_orbit_per_eV_per_atom": 1.14, "dimensions_of_bonding": 3, "is_polar": false, "nearest_neighbours_Å": {"Ta–Ru": 2.8, "Ta–Ta": 2.83}, "neighbours": {"Ta1": "14 Ta (8 at 2.88 and 6 at 3.28 Å)", "Ta2": "12 Ta (8 at 2.83 and 4 at 3.28 Å) and 2 Ru at 3.28 Å", "Ta3": "14 Ta (8 at 2.86 and 6 at 3.28 Å)", "Ta4": "1 Ru at 2.80 Å and 13 Ta (7 at 2.83 to 2.88 and 6 at 3.23 to 3.33 Å)", "Ru": "14 Ta (8 at 2.80 and 6 at 3.28 Å)"}, "lowest_mixture_of_other_formulas": [{"formula": "Ta", "space_group": "P-42_1m", "share_of_atoms": 0.625, "formation_energy_eV_per_atom": -0.01, "lies_below_the_elements_reference": true, "structure_is_from": "the Materials Project"}, {"formula": "Ta5Ru", "space_group": "C2/m", "share_of_atoms": 0.375, "formation_energy_eV_per_atom": -0.229, "structure_is_from": "Alexandria"}], "energy_above_that_mixture_meV_per_atom": 18}, "structure": {"cell": {"a": 6.566}, "sites": [["Ta", "1a", 0, 0, 0], ["Ta", "3c", 0, 0.5, 0.5], ["Ta", "3d", 0.5, 0, 0], ["Ta", "8g", 0.2537, 0.2537, 0.2537], ["Ru", "1b", 0.5, 0.5, 0.5]], "relaxed_in": "r²SCAN", "before_relaxation": {"source": "a guess, made by putting other elements into another crystal's structure, and relaxing or resizing it with learned potentials", "space_group": "Pm-3m", "cell": {"a": 6.575}, "sites": [["Ta", "1a", 0, 0, 0], ["Ta", "3c", 0, 0.5, 0.5], ["Ta", "3d", 0.5, 0, 0], ["Ta", "8g", 0.2546, 0.2546, 0.2546], ["Ru", "1b", 0.5, 0.5, 0.5]]}}, "notes_on_the_results": {"notes": ["The relaxed crystal is itself among the listed phases, one built by analogy with a form of TaNb₁₄Ru.", "No lower state came from starting with parallel or opposed spins."]}, "run_times": {"relaxation_and_ground_state": ["The learned potential PET-MAD, first guess at the structure, which DFT may not use (16 atoms): 12 s on 4 vCPUs (Intel Xeon).", "r²SCAN single point, 16 runs (16 atoms): from 7 s (108 k-points, light settings) to 32 s (108 k-points, spin-polarised, light settings) on 4 vCPUs (AMD EPYC), summing to 4.7 min.", "r²SCAN single point, 2 runs (32 atoms, spin-polarised, light settings): 17 s (4×4×4 k-mesh) and 28 s (64 k-points) on 16 vCPUs (AMD EPYC).", "r²SCAN relaxation (16 atoms, 128 k-points, 5 steps): 9 s on 16 vCPUs (AMD EPYC).", "r²SCAN single point with band energies (16 atoms, 256 k-points, bands at 48 k-points): 12 s on 16 vCPUs (AMD EPYC).", "r²SCAN single point with density of states (16 atoms, 5×5×5 k-mesh, 10×10×10 k-mesh for the density of states): 12 s on 16 vCPUs (AMD EPYC).", "r²SCAN+SOC single point with density of states (16 atoms, 5×5×5 k-mesh, 10×10×10 k-mesh for the density of states): 26 s on 16 vCPUs (AMD EPYC).", "Together these used 47 vCPU-minutes."]}}